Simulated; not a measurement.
{"title": "Cl• breaking the Ge–Ge back bond of (*Ge)(*Si)GeCl₂, on Si₀.₅Ge₀.₅(100)-(2×1), with one Cl on each dimer atom (after 1 Cl₂), at site 5", "sort": "a radical's attack on a back bond", "process": "chemical etching, by neutral molecules or atoms in a vacuum, with no ions, light or solvent", "equation": "(*Ge)(*Si)GeCl₂ + Cl(g) → (*Si)GeCl₃ + *Ge•", "notation": "A star marks an atom that is bound to the rest of the solid, a dot a dangling bond, and (g) one molecule or atom in the gas.", "surface": "Si₀.₅Ge₀.₅(100)-(2×1), with one Cl on each dimer atom. The surface had already been through (*Ge)(*Si)(*SiCl)GeCl + Cl₂(g) → (*Ge)(*Si)GeCl₂ + *SiCl₂. Each earlier step gave the lowest such product that a search found, whatever its barrier.", "molecules": ["Cl, chlorine atom"], "series": [{"series": "A radical breaks one of a surface atom's bonds (the surface: Si₀.₅Ge₀.₅(100)-(2×1), with one Cl on each dimer atom; the site: 5; the bond: to *Ge (a back bond); the atom's end groups: Cl₂; the atom's bonds to the solid: 2; the atom that the radical attacks: the reacting one; the earlier steps: 1 × Cl₂)", "what_changes": "the etchant", "here": "Cl"}, {"series": "A radical breaks one of a surface atom's bonds (the etchant: Cl; the surface: Si₀.₅Ge₀.₅(100)-(2×1), with one Cl on each dimer atom; the site: 5; the atom's end groups: Cl₂; the atom's bonds to the solid: 2; the atom that the radical attacks: the reacting one; the earlier steps: 1 × Cl₂; the kind of bond: one to the solid)", "what_changes": "the bond", "here": "to *Ge (a back bond)"}, {"series": "A radical breaks one of a surface atom's bonds (the etchant: Cl; the atom's end groups: Cl₂; the atom's bonds to the solid: 2; the atom that the radical attacks: the reacting one; the earlier steps: 1 × Cl₂; the kind of bond: one to the solid)", "what_changes": "the surface and its site, and where an atom has unlike bonds the one that breaks", "here": "Si₀.₅Ge₀.₅(100)-(2×1), with one Cl on each dimer atom; site 5; (*Ge)(*Si)GeCl₂; bond to *Ge (a back bond)"}, {"series": "A radical breaks one of a surface atom's bonds (the etchant: Cl; the surface: Si₀.₅Ge₀.₅(100)-(2×1), with one Cl on each dimer atom; the site: 5; the atom's end groups at first: Cl; the atom that the radical attacks: the reacting one; the kind of bond: one to the solid; the earlier steps' gas: Cl₂)", "what_changes": "the number of earlier steps on that atom, and where an atom has unlike bonds the one that breaks", "here": "1, (*Ge)(*Si)GeCl₂, bond to *Ge (a back bond)"}, {"series": "A radical breaks one of a surface atom's bonds (the etchant: X; the surface: Si₀.₅Ge₀.₅(100)-(2×1), with one X on each dimer atom; the site: atom 54, (*Ge)(*Si)GeX₂; the bond: to *Ge (a back bond); the atom's end groups: X₂; the atom's bonds to the solid: 2; the atom that the radical attacks: the reacting one; the earlier steps: 1 × X₂)", "what_changes": "the halogen X", "here": "Cl"}], "method": {"slab": "The slab was cut from the bulk crystal, with 7 atomic layers and an H-capped back. The lowest 2 layers and their H are held. For this record DFT relaxed all but the 32 held atoms of the slab's 82 (Ge₂₈Si₂₈H₁₆Cl₁₀), in a periodic cell of 11.07 by 11.07 Å at 90° (1.22 nm²) that is 27.5 Å high.", "dft": "Plane-wave PAW DFT, with a cutoff of 510 eV (around which the plane waves fade out), a 2×2 mesh of k-points shifted from Γ by 0.5 and 0.5 of a step, Gaussian smearing of 0.01 eV and a dipole correction. Each gas is one molecule in a box, at the same cutoff. Structures were converged on r²SCAN+rVV10's own forces, to 0.03 eV/Å unless a doubt says otherwise, by our optimiser, in which a learned potential only chooses the next point. Each energy is then a single point with a search for lower electronic states, magnetic ones included. The values in HSE06-D3(BJ), rev-vdW-DF2 and RPBE are such single points on r²SCAN+rVV10's structures, and not those methods' own minima or saddles. RPBE has no dispersion term, so can put a state that dispersion binds, as it does a large adsorbed molecule, far too high.", "search": "Paths were searched with the potential PET-MAD (PET-MAD-S 1.6, learned from r²SCAN without spin), with D3(BJ) added. From 1 choice of reacting atoms it relaxed 327 poses with the bonds half made, tried to climb from 9 of them to saddles, and drove the bonds from 30 other starts, and found 30 paths, repeats included. 3 of the lowest paths were then tried in DFT. The record gives one that runs downhill from the gas if there is one, and otherwise the lowest, preferring those without side reactions. Each saddle has a negative curvature in DFT, and was followed down on both sides. A lower path, or another reaction altogether, may exist. Any barrier between the gas and the path's start wasn't searched for in DFT. Beside those counts, a second search from 23 new starts, with another learned potential, offered DFT two further paths. The path that is given came from it. Paths that begin after some other reaction were refused. That was so for 2 of the first search's tries, so another reaction may come first. The lowest product was also sought by a second search, from new starts.", "clusters": "A value “on a cluster” is the slab's in HSE06-D3(BJ), plus the named method's less HSE06-D3(BJ)'s on H12Cl3Ge4Si2, which is cut from each structure around the reacting atoms, with H on its 12 cut bonds. A gas is its own cluster. Those runs are the DFT code's, all-electron and scalar-relativistic, with the functionals in x2c-TZVPPall with added diffuse functions, and with no counterpoise correction. CCSD(T) is on restricted Hartree–Fock orbitals, with a frozen core and frozen natural orbitals, in x2c-TZVPPall, and MP2 adds the step to x2c-QZVPPall with diffuse functions, without extrapolating. Whatever the cluster leaves out, such as most of a molecule's binding by dispersion, stays the hybrid's. As a test of the cut, the change from r²SCAN+rVV10 to HSE06-D3(BJ) in the barrier differs by 0.01 eV between cluster and slab, or 10% of that value.", "zero_point_terms": "They are harmonic, from the vibrations of 9 atoms at and around the reacting bonds, with all the others held.", "warnings": "The optimiser's points go through the program's interface for dynamics, which can warn of a trajectory's energy whenever the search jumps to an unrelated structure. A real change of electronic state at a given structure shows against its single point, and is then listed as a doubt."}, "known_errors": ["For five abstractions of H from silanes and germane by H or Br atoms in the gas, whose measured activation energies are 0.03 to 0.22 eV, r²SCAN+rVV10 and HSE06-D3(BJ) gave no barrier, and CCSD(T) on r²SCAN+rVV10's paths was 67% too low, so all missed our mark. The highest step of one atom's removal didn't predict the measured activation energies of eight whole etches of Si and SiO₂, and missed our mark. Three of those, all by halogens or their atoms, had a stage for which no path to a stable product was found, and the other five were off by 0.8 eV on average (about 80%).", "In a random 44 steps with a whole barrier, a harder search from another seed moved that by a mean 0.04 eV (3%), and lowered no highest saddle by over 0.05 eV, but in two it found only a barrier 0.3 or 0.5 eV (5 or 48%) higher. Of eight with a partial or stray path, it lowered one by 1.05 eV (75% of those barriers' mean). Of 11 with no barrier, it gave a saddle in one. ", "Energies are electronic ones, extrapolated to no smearing, with no zero-point, thermal or entropy terms and no spin–orbit coupling. They hold for this slab and coverage, and the slab's size wasn't varied for this case.", "A surface that earlier steps prepared may not be in its lowest form. ", "A radical's barrier depends on the side from which it comes, and even a harder search can miss the best side. "], "doubts": ["Semilocal DFT spreads an unpaired electron too widely, which usually lowers a radical's barriers, and can remove them.", "Spin–orbit coupling is left out. It lowers a free halogen atom more than a bound one, so energies from the gas are too low, slightly for Cl and most for I.", "The alloy is one random arrangement, with each layer half Ge and every dimer Si–Ge, whereas Ge gathers at a real face.", "Some of these results are doubtful; see the notes after them."], "reacting_bonds": {"mechanism_searched": "The radical binds to the reacting Ge atom, and the bond parts. An attack on the bond's other atom is another step.", "site_and_mechanism": "directly", "bonds_to_form": ["Ge54–Cl83"], "bonds_to_break": ["Ge54–Ge46"]}, "outcome": "One saddle was found on the path.", "values": [{"quantity": "barrier", "definition": "The energy of the saddle less that of the adsorbed complex. The path itself starts 0.09 eV above the latter, and no barrier between those two was calculated.", "eV": {"r²SCAN+rVV10": 0.11, "CCSD(T) on a cluster": 0.06, "HSE06-D3(BJ)": 0.17, "rev-vdW-DF2": 0.07, "RPBE": 0.32, "ωB97M-V on a cluster": 0.1}, "agreement": "The slab's 3 methods with dispersion span 0.10 eV, or 91% of r²SCAN+rVV10's value.", "zero_point_term_to_add_eV": {"r²SCAN+rVV10": 0.0}}, {"quantity": "saddle's energy from the gas", "definition": "The energy of the saddle less that of the reactants apart. It's negative where the saddle lies below the gas's level.", "eV": {"r²SCAN+rVV10": -0.31, "CCSD(T) on a cluster": -0.07, "HSE06-D3(BJ)": -0.16, "rev-vdW-DF2": -0.46, "RPBE": 0.12, "ωB97M-V on a cluster": -0.12}, "agreement": "The slab's 3 methods with dispersion agree on the sign, and span 0.30 eV, or 97% of r²SCAN+rVV10's value. RPBE, without dispersion, has the opposite sign to r²SCAN+rVV10.", "zero_point_term_to_add_eV": {"r²SCAN+rVV10": 0.01}}, {"quantity": "reverse barrier", "definition": "The energy of the saddle less that of the path's end.", "eV": {"r²SCAN+rVV10": 1.77, "CCSD(T) on a cluster": 1.82, "HSE06-D3(BJ)": 1.83, "rev-vdW-DF2": 1.48, "RPBE": 1.45, "ωB97M-V on a cluster": 1.94}, "agreement": "The slab's 3 methods with dispersion span 0.35 eV, or 20% of r²SCAN+rVV10's value.", "zero_point_term_to_add_eV": {"r²SCAN+rVV10": -0.03}}, {"quantity": "adsorption energy", "definition": "The energy of the adsorbed complex less that of the reactants apart. It's negative where the gas binds, before it reacts. Only places near the reacting sites were searched.", "eV": {"r²SCAN+rVV10": -0.43, "CCSD(T) on a cluster": -0.13, "HSE06-D3(BJ)": -0.33, "rev-vdW-DF2": -0.54, "RPBE": -0.2, "ωB97M-V on a cluster": -0.22}, "agreement": "The slab's 3 methods with dispersion agree on the sign, and span 0.21 eV, or 49% of r²SCAN+rVV10's value. RPBE, without dispersion, has the same sign as r²SCAN+rVV10.", "zero_point_term_to_add_eV": {"r²SCAN+rVV10": 0.01}}, {"quantity": "reaction energy", "definition": "The energy of the path's end less that of the reactants apart. It's negative where the step releases energy. The product is the minimum in which this path ends, and may not be the lowest.", "eV": {"r²SCAN+rVV10": -2.09, "CCSD(T) on a cluster": -1.89, "HSE06-D3(BJ)": -1.99, "rev-vdW-DF2": -1.94, "RPBE": -1.33, "ωB97M-V on a cluster": -2.06}, "agreement": "The slab's 3 methods with dispersion agree on the sign, and span 0.15 eV, or 7% of r²SCAN+rVV10's value. RPBE, without dispersion, has the same sign as r²SCAN+rVV10.", "zero_point_term_to_add_eV": {"r²SCAN+rVV10": 0.04}}], "rate_constants": {"about": "log₁₀ of rates in s⁻¹ over one saddle at one site, by harmonic transition-state theory. Each takes its method's energies, and r²SCAN+rVV10's quantum vibrations of the atoms that the zero-point terms cover, with those under 50 cm⁻¹ raised to that. The spread is that of the methods with dispersion. It isn't the whole error, since tunnelling, other paths, anharmonic motion and the other atoms' entropy are left out. None is given where a barrier is too low for the theory, or from a molecule that the method binds by under 3kT. They haven't been checked against measurements, and aren't rates of growth or etching.", "tables": [{"of": "From the gas over the saddle. It's for a free site and an ideal gas at 1 Torr, and holds while adsorbed molecules mostly desorb again. None is given where they would mostly fill the site.", "rates": [{"celsius": 25, "log10_per_second": {"r²SCAN+rVV10": null, "CCSD(T) on a cluster": 4.9, "HSE06-D3(BJ)": null, "rev-vdW-DF2": null, "RPBE": 1.7, "ωB97M-V on a cluster": null}}, {"celsius": 250, "log10_per_second": {"r²SCAN+rVV10": null, "CCSD(T) on a cluster": 4.6, "HSE06-D3(BJ)": null, "rev-vdW-DF2": null, "RPBE": 2.7, "ωB97M-V on a cluster": null}}, {"celsius": 600, "log10_per_second": {"r²SCAN+rVV10": null, "CCSD(T) on a cluster": 4.4, "HSE06-D3(BJ)": null, "rev-vdW-DF2": null, "RPBE": 3.3, "ωB97M-V on a cluster": 4.7}}]}, {"of": "From the adsorbed complex over the saddle. The molecule can desorb instead, so this doesn't rank gases by how readily they react.", "rates": [{"celsius": 25, "log10_per_second": {"r²SCAN+rVV10": 10.2, "CCSD(T) on a cluster": 11.0, "HSE06-D3(BJ)": 9.3, "rev-vdW-DF2": 10.9, "RPBE": 6.7, "ωB97M-V on a cluster": 10.3}, "spread_in_decades": 1.7}, {"celsius": 250, "log10_per_second": {"r²SCAN+rVV10": 11.0, "CCSD(T) on a cluster": null, "HSE06-D3(BJ)": 10.5, "rev-vdW-DF2": 11.4, "RPBE": 9.0, "ωB97M-V on a cluster": 11.1}}, {"celsius": 600, "log10_per_second": {"r²SCAN+rVV10": 11.5, "CCSD(T) on a cluster": null, "HSE06-D3(BJ)": 11.1, "rev-vdW-DF2": 11.7, "RPBE": null, "ωB97M-V on a cluster": null}}]}, {"of": "Backwards from the path's end over the saddle.", "rates": [{"celsius": 25, "log10_per_second": {"r²SCAN+rVV10": -16.8, "CCSD(T) on a cluster": -17.6, "HSE06-D3(BJ)": -17.7, "rev-vdW-DF2": -11.8, "RPBE": -11.4, "ωB97M-V on a cluster": -19.6}, "spread_in_decades": 7.8}, {"celsius": 250, "log10_per_second": {"r²SCAN+rVV10": -3.9, "CCSD(T) on a cluster": -4.4, "HSE06-D3(BJ)": -4.4, "rev-vdW-DF2": -1.1, "RPBE": -0.9, "ωB97M-V on a cluster": -5.5}, "spread_in_decades": 4.4}, {"celsius": 600, "log10_per_second": {"r²SCAN+rVV10": 2.9, "CCSD(T) on a cluster": 2.6, "HSE06-D3(BJ)": 2.6, "rev-vdW-DF2": 4.6, "RPBE": 4.7, "ωB97M-V on a cluster": 1.9}, "spread_in_decades": 2.7}]}]}, "notes": ["A separate search over sites and conformers found no product of this equation alone that lies more than 0.05 eV below this path's.", "The first search's path had its top at -0.15 eV from the reactants apart in r²SCAN+rVV10, and a saddle at which none of the step's bonds was clearly changing. So the search was repeated from another seed. This record gives the second path. The first's end, which may have reacted further, lies at -2.09 eV."], "states": {"about": "All of these are r²SCAN+rVV10's, unless a key names another method. An atom's number is its place in the cell, and a bonded neighbour is any atom within about 1.3 times the sum of the covalent radii, which at a saddle can be a mere contact. Energies count from the surface before the step, with any arriving gas far away. An imaginary wavenumber is from DFT's curvature along a direction that the optimiser's model gave, so its size is a lower limit. Bader's charges are left out where their basins were doubtful, and on a slab with covalent bonds between like atoms, where their signs can mislead. Löwdin's are on another scale, and are too positive by the electrons that their orbitals miss, as their mean shows. Atoms' moments are Hirshfeld's. A slab's gap and edges are those of the whole thin slab at its k-points, surface states and underside included, so they aren't the material's own. Those points omit Γ, so they can overstate even the slab's gap, and serve only to compare states. The dipole is the whole cell's, and is positive where its positive end is on top.", "in_order": [{"state": "the surface before the step", "is": "a minimum", "lengths_Å": {"Ge54–Ge46": 2.53}, "bonded_neighbours_Å": {"Ge46": "Si53 2.41, Ge33 2.43, Ge38 2.49, Ge54 2.53", "Ge54": "Cl81 2.18, Cl78 2.27, Si43 2.44, Ge46 2.53"}, "loewdin_charges_e": {"Ge46": -0.05, "Ge54": 0.54, "mean of all atoms": 0.04}, "gap_eV": {"r²SCAN+rVV10": 1.43, "HSE06-D3(BJ)": 1.85}, "band_edges_from_the_vacuum_eV": {"r²SCAN+rVV10": {"highest_filled": -6.29, "lowest_empty": -4.86}, "HSE06-D3(BJ)": {"highest_filled": -6.57, "lowest_empty": -4.72}}, "dipole_e_Å": -0.9}, {"state": "the arriving gas", "is": "an atom of Cl", "bonded_neighbours_Å": {"Cl83": "none"}, "loewdin_charges_e": {"Cl83": 0.01, "mean of all atoms": 0.01}, "moments_muB": {"molecule": 1.0, "Cl83": 1.0}}, {"state": "the adsorbed complex", "is": "a minimum off the path, the lowest that was found with the gas whole, which may lie at another site", "energy_eV": -0.43, "lengths_Å": {"Cl83–Cl81": 2.69, "Cl83–Cl82": 3.42}, "bonded_neighbours_Å": {"Cl81": "Ge54 2.22", "Cl82": "Si55 2.06", "Cl83": "none"}, "loewdin_charges_e": {"Cl81": -0.08, "Cl82": -0.13, "Cl83": -0.22, "mean of all atoms": 0.04}, "moments_muB": {"cell": 1.0, "Cl83": 0.72, "Cl81": 0.21}, "gap_eV": {"r²SCAN+rVV10": 0.66, "HSE06-D3(BJ)": 1.25}, "dipole_e_Å": -1.22}, {"state": "the path's start", "is": "a minimum", "energy_eV": -0.34, "lengths_Å": {"Ge54–Cl83": 4.03, "Ge54–Ge46": 2.53}}, {"state": "the saddle", "is": "a saddle", "energy_eV": -0.31, "lengths_Å": {"Ge54–Cl83": 3.52, "Ge54–Ge46": 2.56}, "angles_deg": {"Ge46–Ge54–Cl83": 146}, "imaginary_wavenumber_per_cm": 35, "bonded_neighbours_Å": {"Ge46": "Si53 2.41, Ge33 2.44, Ge38 2.49, Ge54 2.56", "Ge54": "Cl81 2.18, Cl78 2.28, Si43 2.46, Ge46 2.56", "Cl83": "none"}, "loewdin_charges_e": {"Ge46": -0.05, "Ge54": 0.55, "Cl83": -0.26, "mean of all atoms": 0.04}, "moments_muB": {"cell": 1.0, "Cl83": 0.63, "Cl75": 0.18}, "gap_eV": {"r²SCAN+rVV10": 0.19, "HSE06-D3(BJ)": 0.63}, "dipole_e_Å": -1.1}, {"state": "the path's end", "is": "a minimum", "energy_eV": -2.09, "lengths_Å": {"Ge54–Cl83": 2.15, "Ge54–Ge46": 3.85}, "bonded_neighbours_Å": {"Ge46": "Si53 2.37, Ge33 2.42, Ge38 2.43", "Ge54": "Cl83 2.15, Cl78 2.16, Cl81 2.17, Si43 2.45", "Cl83": "Ge54 2.15"}, "loewdin_charges_e": {"Ge46": -0.02, "Ge54": 0.71, "Cl83": -0.19, "mean of all atoms": 0.04}, "moments_muB": {"cell": 1.0, "Ge46": 0.45}, "gap_eV": {"r²SCAN+rVV10": 0.75, "HSE06-D3(BJ)": 1.09}, "dipole_e_Å": -0.91}]}, "structures": {"about": "Positions in Å of the reacting groups and the atoms that hold them, with the vacuum along +z. The minima and saddles are r²SCAN+rVV10's. The slab is periodic in its plane, so two bonded atoms may be printed a cell apart.", "the path's start": "Ge33 2.71 5.46 12.51; Ge38 0.11 8.31 12.47; Si43 4.10 9.83 13.92; Ge46 1.42 6.88 14.01; Si53 -0.49 6.00 15.18; Ge54 3.08 8.18 15.42; Cl78 5.24 8.08 16.10; Cl81 2.40 7.46 17.35; Cl83 3.77 10.35 18.75", "the saddle": "Ge33 2.71 5.46 12.53; Ge38 0.11 8.32 12.47; Si43 4.12 9.84 13.94; Ge46 1.43 6.90 14.03; Si53 -0.50 6.03 15.18; Ge54 3.10 8.20 15.46; Cl78 5.29 8.09 16.07; Cl81 2.50 7.38 17.39; Cl83 3.52 10.53 18.07", "the path's end": "Ge33 2.73 5.48 12.53; Ge38 0.00 8.35 12.35; Si43 4.20 9.80 14.04; Ge46 1.36 6.99 13.83; Si53 -0.42 6.02 15.07; Ge54 3.83 8.74 16.22; Cl78 5.93 8.39 16.56; Cl81 2.92 6.79 16.44; Cl83 3.35 9.73 18.07"}, "notes_on_the_results": {"doubts": ["The layer is crowded, with a Cl of the reacting atom 3.05 Å from another atom's, and the energies include that strain or its relief.", "At the saddle none of the step's own bonds is clearly forming or breaking: each is either well beyond a bond's length or little changed by the unstable mode, in which Cl83 moves most. So it's either a very loose saddle or that of another motion on the way, such as a group's turning. Values that rest on it are this path's, and a better path may lie lower."]}, "run_times": ["search for the lowest product with the learned potential PET-MAD and D3(BJ), 2 runs (82 to 83 atoms): 159 to 188 s each on 16 vCPUs (Intel Xeon).", "r²SCAN+rVV10 relaxation, with the learned potential PET-MAD choosing the steps, 12 runs (80 to 83 atoms): 36 to 14,484 s each on 16 vCPUs (AMD EPYC, Intel Xeon).", "r²SCAN+rVV10 single point, with a search for lower electronic states, 21 runs (80 to 83 atoms): 76 to 797 s each on 16 vCPUs (AMD EPYC, AMD EPYC 9755, Intel Xeon, Intel Xeon 6975P-C).", "r²SCAN+rVV10 relaxation of a molecule in the DFT code, with the learned potential PET-MAD choosing the steps, 2 runs (1 to 2 atoms): 10 to 75 s each on 8 vCPUs (AMD EPYC).", "r²SCAN+rVV10 single point of a molecule in the DFT code, with a search for lower electronic states, 2 runs (1 to 2 atoms): 13 to 127 s each on 8 vCPUs (AMD EPYC).", "relaxations with the learned potential PET-MAD and D3(BJ) (82 atoms): 263 s on 8 vCPUs (AMD EPYC).", "search for the step's paths with the learned potential PET-MAD and D3(BJ), 2 runs (83 atoms): 1,743 to 3,455 s each on 16 vCPUs (AMD EPYC).", "starts for a second search with the learned potential PET-MAD and D3(BJ), 2 runs (83 atoms): 100 to 221 s each on 8 vCPUs (AMD EPYC, Intel Xeon).", "searches for saddles and their ends with a learned potential, and not DFT, 2 runs (83 atoms): 87 to 107 s each on one shared H100.", "single points on a second search's paths with the learned potential PET-MAD and D3(BJ), 2 runs (83 atoms): 45 to 66 s each on 4 vCPUs (AMD EPYC, Intel Xeon).", "r²SCAN+rVV10 search for saddles and their ends in the DFT code, with the learned potential PET-MAD choosing the steps, 2 runs (83 atoms): 4,405 to 5,522 s each on 16 vCPUs (AMD EPYC).", "first guesses at the step's saddles with the learned potential PET-MAD and D3(BJ) (83 atoms): 206 s on 16 vCPUs (AMD EPYC).", "relaxations with a learned potential, and not DFT (83 atoms): 19 s on one shared H100.", "checks of the proposed structures with the learned potential PET-MAD and D3(BJ) (83 atoms): 25 s on 8 vCPUs (Intel Xeon).", "rev-vdW-DF2 single point of a molecule in the DFT code, with a search for lower electronic states (1 atoms): 102 s on 8 vCPUs (AMD EPYC).", "RPBE single point of a molecule in the DFT code, with a search for lower electronic states (1 atoms): 35 s on 8 vCPUs (AMD EPYC).", "HSE06-D3(BJ) single point of a molecule in the DFT code, with a search for lower electronic states (1 atoms): 33 s on 8 vCPUs (AMD EPYC).", "rev-vdW-DF2 single point, with a search for lower electronic states (82 atoms): 75 s on 16 vCPUs (AMD EPYC).", "RPBE single point, with a search for lower electronic states (82 atoms): 69 s on 16 vCPUs (Intel Xeon).", "HSE06-D3(BJ) single point, with a search for lower electronic states (82 atoms): 20 s on one H100.", "rev-vdW-DF2 single points on 6 structures in the DFT code, with a search for lower electronic states (83 atoms): 2,716 s on 16 vCPUs (Intel Xeon).", "RPBE single points on 6 structures in the DFT code, with a search for lower electronic states (83 atoms): 1,982 s on 16 vCPUs (Intel Xeon).", "HSE06-D3(BJ) single points on 6 structures in the DFT code, with a search for lower electronic states (83 atoms): 140 s on one H100.", "r²SCAN+rVV10 force constants by finite differences in the DFT code, 10 runs (82 to 83 atoms): 1,184 to 4,259 s each on 16 vCPUs (AMD EPYC, Intel Xeon).", "r²SCAN+rVV10 force constants by finite differences in the DFT code (1 atoms): 80 s on 8 vCPUs (AMD EPYC).", "rev-vdW-DF2 single points on 3 structures in the DFT code, with a search for lower electronic states (83 atoms): 383 s on 16 vCPUs (AMD EPYC).", "RPBE single points on 3 structures in the DFT code, with a search for lower electronic states (83 atoms): 361 s on 16 vCPUs (Intel Xeon).", "HSE06-D3(BJ) single points on 3 structures in the DFT code, with a search for lower electronic states (83 atoms): 57 s on one H100.", "single points of a molecule or a capped cluster in HSE06-D3(BJ), ωB97M-V, r²SCAN+rVV10, in a triple-zeta basis, in the DFT code, 5 runs (1 to 21 atoms): 4 to 265 s each on 8 vCPUs (AMD EPYC, Intel Xeon).", "CCSD(T) of a molecule or a capped cluster in a triple-zeta basis, with MP2 in a quadruple-zeta one, in the DFT code, 4 runs (20 to 21 atoms): 92 to 2,707 s each on 32 vCPUs (AMD EPYC, Intel Xeon).", "CCSD(T) of a molecule or a capped cluster in a triple-zeta basis, with MP2 in a quadruple-zeta one, in the DFT code (1 atoms): 3 s on 8 vCPUs (AMD EPYC)."]}